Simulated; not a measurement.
{"step": "SiH* → H* + Si*", "face": "TaSi₂(10-12)", "about": "Part of a network of reactions for the thermal atomic layer deposition of TaSi2 on itself. The slab was cut from the crystal at rev-vdW-DF2's lattice (a = 4.800, c = 6.586 Å), and is 7.6 Å thick, with its lowest 52% of atoms held and Si outermost. In rev-vdW-DF2 it had the lowest surface energy of 24 endings of 6 low-index faces that aren't polar, each in its smallest cell, at chemical potentials midway between those of the film's equilibria with its two neighbouring solids. In rev-vdW-DF2's tests of this slab with Cl, CO and an adatom, a finer k-mesh than the energies' moved an energy of adsorption by up to 0.009 eV (0.6%), a wider cell (where the site was the same) by 0.01 eV (0.7%), and more held layers by 0.06 eV (3.8%), where the percentages are of those energies' mean size.", "method": "Plane-wave PAW DFT in our DFT code. rev-vdW-DF2 made the structures and vibrations, from starts that learned potentials proposed, and r²SCAN+rVV10, optB88-vdW and RPBE are single points on those structures. optB88-vdW is close kin to rev-vdW-DF2, so their agreement shows little, and RPBE has no dispersion, so it binds large fragments too weakly. A star marks what is adsorbed. Each fragment is alone in its cell on a clean face, where a film that grows is crowded and rough. Energies are electronic, with no zero-point energy unless they say so. The slab is Ta27Si60, with its lowest 45 atoms held, in a cell of 1.53 nm² by 22.5 Å, with a dipole correction. Its k-mesh is 2×2 shifted for structures and 3×3 shifted for energies, which are extrapolated from a Gaussian smearing of 0.2 eV. Each energy had a search for lower electronic states. rev-vdW-DF2's also tested for a magnet, and the other methods have spin only where it found one. Wavenumbers are with the slab held still, so by the reduced mass the stretch of a bond to one of its atoms is too low, by up to about half where that atom is much the lighter. Reactants and products are each at their lowest found, and apart, from runs that aren't among those timed here. Atoms count as bonded within 1.22 times the sum of their covalent radii plus 0.1 Å, and hollows of different stacking aren't told apart.", "search": "The learned potential PET-MAD began 18 scans and 40 guesses with the bonds half made, and refined the lowest, which it also tried at 24 other places. Another learned potential climbed from 32 copies of the lowest tops. DFT tried 4 of the lowest paths, and a lower one may exist. Moves between sites and conformers are taken to be faster than the step. One calculator jumped between all these structures, which is the likely cause of any warning on its trajectory's energy.", "known_errors": ["Against 15 barriers of small molecules on Ru, Rh, Ir and NiAl, derived from measurements (three are those of functionals that match molecular beams, one of them RPBE), the mean absolute error was 0.41 eV (46% of the mean size) in rev-vdW-DF2, 0.50 (55%) in r²SCAN+rVV10, 0.35 (39%) in optB88-vdW and 0.16 (18%) in RPBE. On average rev-vdW-DF2 put the 7 from the gas 0.56 eV (77%) too low, the 5 splittings on the surface 0.29 eV (31%) too low and the 3 recombinations 0.28 eV (22%) too high. In rev-vdW-DF2, 29 differences between them of over 0.2 eV (0.87 on average) were 58% off, and 86% had the right sign. So rev-vdW-DF2 missed our pass mark (0.2 eV and 25%, with differences under 50% off and 85% right in sign). RPBE met it. Trends between faces are barely tested. No measured case had a halogen, a precursor or a large ligand, or was on Mo or a silicide.", "A random 162 steps were searched again on PET-MAD alone, about three times as hard and from another seed. In rev-vdW-DF2 its top was over 0.1 eV lower (about 14% of a typical barrier) in 24, and that much higher in 11. Only 10 of the lower ones were converged saddles that lead to the products, and those were at most 0.5 eV lower.", "As a test of the program alone, VASP made r²SCAN+rVV10 single points on the same structures for 1099 steps of smaller fragments without spin. Its barriers differed from our DFT code's by a mean 0.004 eV (0.6% of their mean size), and by at most 0.03."], "outcome": "The top is a saddle that was converged on DFT's forces, with a negative curvature along its mode. DFT relaxations from its two sides gave the structures before and after it. Those could stop at 0.05 eV/Å, so either may be a shelf and no true minimum.", "top_above_the_reactants_eV": {"rev-vdW-DF2": 0.59, "r²SCAN+rVV10": 0.6, "optB88-vdW": 0.54, "RPBE": 0.56, "range": "0.06 eV, 10% of their mean size (0.06 eV without RPBE)"}, "reaction_energy_eV": {"rev-vdW-DF2": 0.02, "r²SCAN+rVV10": 0.01, "optB88-vdW": -0.04, "RPBE": 0.03, "range": "0.07 eV, of values near zero (0.06 eV without RPBE)", "signs": "too near zero to tell"}, "rates": {"about": "By transition-state theory, at kT/h over the highest in free energy of the top and the two sides, with no tunnelling, diffusion or count of equivalent paths. Where two fragments meet, a constant is per site, and is to be multiplied by both coverages. The adsorbate's atoms vibrate harmonically on a rigid slab, with imaginary modes and those under 50 cm⁻¹ raised to that, which understates the entropy of what is loosely bound.", "°C": [200, 300, 400], "forward": {"rev-vdW-DF2_zero_point_change_to_the_top_eV": -0.06, "rev-vdW-DF2_prefactor_over_the_top_at_300_°C_per_s": "6.6e+12", "log10_rate_constant_per_s": {"rev-vdW-DF2": [7.2, 8.2, 8.9], "r²SCAN+rVV10": [7.1, 8.1, 8.9], "optB88-vdW": [7.6, 8.6, 9.2], "RPBE": [7.4, 8.4, 9.1], "range": [0.5, 0.5, 0.3], "range_without_RPBE": [0.5, 0.5, 0.3]}}, "backward": {"rev-vdW-DF2_zero_point_change_to_the_top_eV": -0.05, "rev-vdW-DF2_prefactor_over_the_top_at_300_°C_per_s": "1.0e+13", "log10_rate_constant_per_s": {"rev-vdW-DF2": [7.4, 8.4, 9.1], "r²SCAN+rVV10": [7.2, 8.3, 9.0], "optB88-vdW": [7.3, 8.3, 9.1], "RPBE": [7.7, 8.7, 9.4], "range": [0.5, 0.4, 0.4], "range_without_RPBE": [0.2, 0.1, 0.1]}}}, "in_rev-vdW-DF2": {"apart": {"SiH*": "Si to 2 Si and 2 Ta", "H*": "H to 1 Si and 1 Ta", "Si*": "Si to 3 Si and 1 Ta"}, "along_the_path": {"before": {"eV_against_the_top_on_the_structures_mesh": -0.4, "parting_Si1–H2_Å": 1.49, "bonded": "Si to 3 Si and 1 Ta"}, "top": {"eV_against_the_top_on_the_structures_mesh": 0.0, "parting_Si1–H2_Å": 1.61, "bonded": "Si to 3 Si and 1 Ta"}, "after": {"eV_against_the_top_on_the_structures_mesh": -0.36, "parting_Si1–H2_Å": 3.12, "bonded": "Si to 3 Si and 1 Ta; H to 1 Si and 1 Ta"}}, "at_the_top": {"bonds_to_the_slab_Å": {"Si1–Si(s)": [2.31, 2.41, 2.65], "Si1–Ta(s)": [2.71]}, "own_bonds_Å": {"Si1–H2": 1.61}, "bader_charge_e": -0.21, "bader_charges_e": {"Si1": 0.33, "H2": -0.54}, "work_function_eV": {"clean": 4.94, "with_it": 4.89}, "d_band_centre_of_the_bonded_atoms_when_clean_eV": 0.57, "largest_move_of_a_slab_atom_Å": 0.71, "wavenumbers_cm-1": "335i 181 287 324 544 1500", "structure_Å": "Si1 0.00 0.00 0.85; H2 0.75 -1.36 1.30; Ta(s) 1.00 0.55 -1.62; Si(s) -1.64 -0.67 -0.63; Si(s) 1.68 -1.66 -0.35; Si(s) -0.33 2.26 0.08"}}, "run_times": ["a search for a fragment's poses with the learned potential PET-MAD (89 atoms): 113 s on 16 vCPUs (AMD EPYC).", "a search for a step's saddles with the learned potential PET-MAD (89 atoms): 720 s on 16 vCPUs (AMD EPYC).", "rev-vdW-DF2 search for a saddle and its ends in our DFT code, with the learned potential PET-MAD choosing the steps, 2 runs (89 atoms): 587 to 1,422 s each on 16 vCPUs (AMD EPYC).", "rev-vdW-DF2 relaxation of a slab in our DFT code (87 atoms): 36 s on 16 vCPUs (AMD EPYC).", "rev-vdW-DF2 single point on a slab in our DFT code, with a search for lower electronic states, 3 runs (87 to 89 atoms): 24 to 411 s each on 16 vCPUs (AMD EPYC).", "r²SCAN+rVV10 single point on a slab in our DFT code, with a search for lower electronic states, 2 runs (87 to 89 atoms): 109 to 217 s each on 16 vCPUs (AMD EPYC).", "optB88-vdW single point on a slab in our DFT code, with a search for lower electronic states, 2 runs (87 to 89 atoms): 45 to 80 s each on 16 vCPUs (AMD EPYC).", "RPBE single point on a slab in our DFT code, with a search for lower electronic states, 2 runs (87 to 89 atoms): 39 to 58 s each on 16 vCPUs (AMD EPYC).", "searches for saddles and their ends with a learned potential, and not DFT (89 atoms): 17 s on one shared H100.", "rev-vdW-DF2 force constants of an adsorbate by finite differences in our DFT code (89 atoms): 218 s on 16 vCPUs (AMD EPYC)."]}